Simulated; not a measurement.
{"formula": "VPd2Pt", "space_group": "P2_1/m", "property": "altermagnetism and spin splitting", "method": {"name": "r²SCAN", "program": "dft", "known_error": "Its classing of a given order agreed with a second analysis for all 137 antiferromagnets in our tests, so it is as sure as the calculated order and structure."}, "notes": ["The values leave out spin–orbit coupling.", "The remaining notes are on the crystal's structure and ground state.", "r²SCAN can give a metal moments that are too large, or that the real one lacks, and can choose the wrong order."], "values": {"is_altermagnet": false, "largest_spin_moment_within_a_sphere_μB": 1.21}, "structure": {"cell": {"a": 5.275, "b": 4.25, "c": 5.423, "beta": 103.9}, "sites": [["V", "2e", 0.1285, 0.25, 0.2781], ["Pd", "2e", 0.6353, 0.25, 0.4164], ["Pd", "2e", 0.6553, 0.25, 0.9123], ["Pt", "2e", 0.1292, 0.25, 0.7774]], "relaxed_in": "r²SCAN", "starting_structure": "a calculated one from the Alexandria database"}, "ground_state": {"method": "r²SCAN", "program": "dft", "energy_above_hull_meV_per_atom": 50, "magnetic_order": "antiferromagnetic"}, "notes_on_the_results": {"notes": ["In the calculated order, spins are opposed in all of the V–V pairs at 3.67 Å and in all at 3.70 Å. The real crystal's pattern can be another.", "It isn't an altermagnet, since an inversion takes one spin's atoms to the other's, which makes the two spins' bands the same at every k-point. None of the orders that were searched is one."]}}